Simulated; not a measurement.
{"formula": "CaMgSbI", "space_group": "R-3m", "property": "spin–orbit splittings at the band edges", "method": {"name": "r²SCAN with spin–orbit coupling", "program": "dft", "known_error": "In our tests on 11 semiconductors with no atom heavier than tellurium, r²SCAN's split-off energies were typically 5% under the measured ones (in Carrier and Wei, arXiv:cond-mat/0403409), while its gaps are usually too narrow, and its spin splittings have had only one test against measurement (Sakano et al., arXiv:1205.3005)."}, "notes": ["The bands, and so the gap, were made self-consistent with spin–orbit coupling, with no atom moved.", "The crystal has an inversion, which with time reversal keeps every level twofold, so no band's spins are split.", "Coordinates of k are in the reciprocal axes of the conventional cell.", "The remaining notes are on the crystal's structure and ground state.", "The gap in r²SCAN+rVV10 is typically 20 to 30% too narrow, by our tests.", "With spin–orbit coupling a gap in r²SCAN+rVV10 is usually too narrow, so it needn't be nearer the real one than the gap without."], "structure": {"cell": {"a": 4.604, "c": 43.21}, "sites": [["Ca", "6c", 0, 0, 0.088], ["Mg", "6c", 0, 0, 0.3106], ["Sb", "6c", 0, 0, 0.378], ["I", "6c", 0, 0, 0.2061]], "relaxed_in": "r²SCAN+rVV10", "starting_structure": "a calculated one from the Alexandria database"}, "values": {"r²SCAN_gap_without_the_coupling_eV": 1.86, "r²SCAN_gap_with_the_coupling_eV": 1.66, "valence_top_at": "Γ", "conduction_bottom_at": "zone-boundary point k = (0, 0.5, 1)", "valence_spin_splitting_meV": 0, "valence_spin_splitting_coefficient_α_eV_Å": 0, "conduction_spin_splitting_meV": 0, "conduction_spin_splitting_coefficient_α_eV_Å": 0}, "ground_state": {"method": "r²SCAN+rVV10", "program": "dft", "energy_above_hull_meV_per_atom": 7, "magnetic_order": "none"}, "notes_on_the_results": {"notes": ["Without the coupling, neither edge is a threefold level that lies clear of the other bands, so no split-off energy is given."]}, "run_times": {"this_property": ["r²SCAN single point, 2 runs (8 atoms): 5 s (49 k-points) and 7 s (169 k-points) on 4 vCPUs (AMD EPYC).", "r²SCAN single point with band energies, 2 runs (8 atoms, 49 k-points): 7 s (bands at 22 k-points) and 10 s (bands at 42 k-points) on 4 vCPUs (AMD EPYC).", "r²SCAN+SOC single point with band energies (8 atoms, 49 k-points, with a search for the band edges over many further k-points): 11 s on 16 vCPUs (Intel Xeon).", "Together these used 4.9 vCPU-minutes."]}}